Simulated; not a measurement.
{"formula": "La2Y2Au3", "space_group": "I2_13", "property": "plasma frequency and Fermi velocity", "method": {"name": "r²SCAN", "program": "The DFT code and BoltzTraP2 26.3.1", "known_error": "In our tests on 28 metals, its plasma frequencies missed the measured ones by 13% in the median and were mostly too high, most of all in the magnets Fe and FeSn, at 1.7 and 2.6 times the measured."}, "notes": ["BoltzTraP2 interpolated the bands from 211 irreducible k-points. The sums over the Fermi surface are at 300 K, without spin–orbit coupling. The plasma frequency is Drude's, unscreened. All electrons are taken to have one mean free path λ, which isn't calculated. Correlations that make electrons heavier are left out."], "values": {"plasma_frequency_eV": 1.48, "rms_fermi_velocity_1e5_m_per_s": 1.55, "resistivity_times_mean_free_path_1e-16_ohm_m2": 37.6}, "structure": {"cell": {"a": 9.116}, "sites": [["La", "8a", 0.0714, 0.0714, 0.0714], ["Y", "8a", 0.3176, 0.3176, 0.3176], ["Au", "12b", 0.3929, 0, 0.25]], "relaxed_in": "r²SCAN", "starting_structure": "a calculated one from the Alexandria database"}, "ground_state": {"method": "r²SCAN", "program": "dft", "energy_above_hull_meV_per_atom": 87, "magnetic_order": "none"}, "notes_on_the_results": {"notes": ["On their own k-mesh, these sums have 0.95 states per eV and atom at the Fermi level."]}, "run_times": {"this_property": ["r²SCAN single point with band energies (14 atoms, 5×5×5 k-mesh, bands at 18 k-points): 32 s on 4 vCPUs (Intel Xeon).", "r²SCAN single point with band energies, 6 runs (14 atoms, 5×5×5 k-mesh): from 23 s (bands at 37 k-points) to 1.7 min (bands at 320 k-points) on 16 vCPUs (Intel Xeon), summing to 4.9 min.", "BoltzTraP2, band interpolation and Boltzmann transport, 4 runs (14 atoms, 10 bands): from 4 s (18 irreducible k-points) to 5 s (211 irreducible k-points) on 4 vCPUs (Intel Xeon), summing to 17 s.", "Together these used 82 vCPU-minutes."]}}